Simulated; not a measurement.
{"formula": "ZrPdSn", "space_group": "F-43m", "property": "phonon spectrum", "method": {"name": "harmonic phonons by finite displacements in r²SCAN", "program": "The DFT code for the forces and phonopy 4.13 for the interpolation, with our own scripts for the force constants and sums", "known_error": "In our tests of r²SCAN on insulators without moments, the highest optical frequency at Γ, without any longitudinal shift, was typically 1.3% from the measured one (91 crystals) and the entropy at 298 K 1.2% (62), with nine in ten within about 6 and 4%, but one soft polar mode was 30% too low."}, "notes": ["The force constants are from frozen waves at 8 distinct wavevectors, on a superlattice that is at least 17 Å across.", "The LO–TO splitting is from Born charges and ε∞ found by perturbation theory with r²SCAN.", "The optical frequencies at Γ are without the shift of the longitudinal modes.", "The sums over the modes are given whether or not the crystal survives to each temperature, and leave out anharmonicity and thermal expansion.", "An instability between the calculated wavevectors could be missed, as could a weak one to a uniform strain.", "The Debye temperature is that of a Debye spectrum with the same mean frequency, and can lie far from the usual one, which rests on the sound waves.", "The dispersion's lines are in the reciprocal axes of the conventional cell, and run from Γ up to the wave that doubles the primitive cell. A point with * is interpolated, which is least sure for the lowest branches, and can make a real mode imaginary. At ζ = 0 the longitudinal modes have their shift for that direction.", "The values leave out spin–orbit coupling.", "The remaining notes are on the crystal's structure and ground state.", "In an intermetallic compound, boride, carbide or silicide of a transition metal, the gap in r²SCAN can be too wide as well as too narrow."], "caution": "The crystal's structure or ground state is in some doubt; see the notes after the results.", "structure": {"cell": {"a": 6.357}, "sites": [["Zr", "4a", 0, 0, 0], ["Pd", "4c", 0.25, 0.25, 0.25], ["Sn", "4b", 0.5, 0.5, 0.5]], "relaxed_in": "r²SCAN", "starting_structure": "a calculated one from the Materials Project"}, "values": {"has_imaginary_modes": false, "highest_frequency_cm-1": 215, "optical_frequencies_at_gamma_cm-1": [173, 173, 173, 195, 195, 195], "highest_longitudinal_frequency_at_gamma_cm-1": 215, "frequencies_at_zone_boundary_cm-1": {"L": [91, 91, 135, 154, 154, 175, 196, 196, 203], "X": [109, 109, 112, 138, 138, 169, 207, 208, 208]}, "dispersion_cm-1": {"(ζ, 0, 0)": {"ζ = 0": [0, 0, 0, 173, 173, 173, 195, 195, 215], "ζ = 1/4*": [37, 37, 63, 167, 170, 170, 198, 198, 213], "ζ = 1/2": [69, 69, 117, 147, 161, 161, 203, 203, 210], "ζ = 3/4*": [95, 95, 123, 148, 148, 155, 207, 207, 208], "ζ = 1": [109, 109, 112, 138, 138, 169, 207, 208, 208]}, "(ζ, ζ, 0)": {"ζ = 0": [0, 0, 0, 173, 173, 173, 195, 195, 215], "ζ = 1/4*": [46, 51, 90, 161, 168, 172, 193, 198, 215], "ζ = 1/2": [87, 92, 131, 146, 152, 176, 192, 196, 213], "ζ = 3/4*": [109, 112, 115, 138, 142, 172, 201, 203, 210], "ζ = 1": [109, 109, 112, 138, 138, 169, 207, 208, 208]}, "(ζ, ζ, ζ)": {"ζ = 0": [0, 0, 0, 173, 173, 173, 195, 195, 215], "ζ = 1/8*": [30, 30, 58, 170, 171, 171, 195, 195, 215], "ζ = 1/4": [58, 58, 107, 163, 166, 166, 195, 195, 215], "ζ = 3/8*": [81, 81, 133, 158, 158, 164, 195, 195, 209], "ζ = 1/2": [91, 91, 135, 154, 154, 175, 196, 196, 203]}}, "density_of_states": {"bin_width_cm-1": 20, "percent_of_modes": [0, 1, 2, 4, 9, 12, 9, 18, 12, 15, 19]}, "mean_frequency_cm-1": 153, "mean_frequency_by_element_cm-1": {"Zr": 169, "Pd": 150, "Sn": 140}, "debye_temperature_of_the_mean_frequency_K": 293, "widest_gap_cm-1": 0, "zero_point_energy_meV_per_atom": 28.4, "vibrational_free_energy_meV_per_atom": {"50 K": 28, "100 K": 24, "200 K": 5, "298 K": -26, "600 K": -163, "1000 K": -405}, "vibrational_entropy_J_per_K_mol_atoms": {"50 K": 3.0, "100 K": 11.3, "200 K": 25.2, "298 K": 34.5, "600 K": 51.5, "1000 K": 64.1}, "isochoric_heat_capacity_J_per_K_mol_atoms": {"50 K": 7.2, "100 K": 16.8, "200 K": 22.4, "298 K": 23.8, "600 K": 24.6, "1000 K": 24.8}, "isochoric_specific_heat_at_298_K_J_per_g_K": 0.225, "mean_on_site_force_constant_N_per_m": {"Zr": 162, "Pd": 154, "Sn": 150}, "rms_displacement_along_one_axis_at_298_K_Å": {"Zr": 0.067, "Pd": 0.07, "Sn": 0.07}, "rms_displacement_along_one_axis_at_0_K_Å": {"Zr": 0.035, "Pd": 0.035, "Sn": 0.034}}, "ground_state": {"method": "r²SCAN", "program": "dft", "energy_above_hull_meV_per_atom": 0, "magnetic_order": "none"}, "notes_on_the_results": {"notes": ["The zone's boundary is listed only where a wave doubles the cell. The softest mode there has 49% of its kinetic energy on Pd, 35% on Sn and 17% on Zr, and moves the atoms mostly across the wavevector. Pd moves furthest.", "The spectrum has no gap wider than 6 cm⁻¹.", "The remaining notes are on the crystal's structure and ground state.", "Learned potentials relaxed some other structures of this formula and put them higher, and DFT didn't calculate them, so one may still be lower."]}, "run_times": {"this_property": ["r²SCAN single point, 3 runs (3 atoms, 1,024 k-points): 8 to 28 s each on 4 vCPUs (AMD EPYC), summing to 60 s.", "r²SCAN single point, 21 runs: from 14 s (6 atoms, 512 k-points) to 35 s (12 atoms, 256 k-points) on 16 vCPUs (AMD EPYC), summing to 9.3 min.", "r²SCAN DFPT permittivity and Born charges with their ground state (3 atoms, 7×7×7 k-mesh, further k-points of its own for the field's response): 15 s on 4 vCPUs (AMD EPYC).", "phonopy, phonon spectrum and thermal properties from given force constants (3 atoms): 2 s on 4 vCPUs (AMD EPYC).", "phonopy, phonon density of states from given force constants (3 atoms): 2 s on 4 vCPUs (AMD EPYC).", "phonopy, phonon dispersion from given force constants (3 atoms): 2 s on 4 vCPUs (AMD EPYC).", "Together these used 2.6 vCPU-hours."]}}